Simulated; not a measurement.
{"formula": "LuTa7O19", "space_group": "P-6c2", "property": "orbital make-up of the electronic states", "method": {"name": "r²SCAN, with Löwdin's projections of the states", "program": "our DFT code", "known_error": "In our tests on 61 crystals, our DFT code and VASP agreed within 0.05 eV on a centre and 1 point on a share nine times in ten, but another choice of orbitals often changes a share by 10 to 60% of itself, and typically moves a centre by 0.1 eV, or by 0.3 for an early metal's d and 0.7 for a metal's p."}, "notes": ["Our DFT code projects the states on free atoms' orbitals, made orthogonal by Löwdin's method, and our own script averages over energy, so counts and shares are approximate.", "A shell's centre is the mean energy of the middle 80% of its filled states, over all its element's atoms, and its marks are the means around their 10% and 90% points. Its count includes its share of the bonds, so a formally empty shell has one too.", "What a shell has below the lowest energy that is counted, as in the 2s bands of N, O and F, is left out, so its count can be short.", "Energies are from the valence-band top, and states are counted down to −12 eV. A shell may have gaps between its marks, so its centre is a mean and needn't be a level. Weight in a distant band can pull a mark far out, and the centre too.", "The shares of the highest filled and the lowest empty state are means over any states that are degenerate with them. Those within 0.3 eV can differ, since a flatter band nearby can outweigh that state.", "The rest of the states lies in shells that aren't named, such as most elements' outer s, or in no orbital, as between the atoms. Most metals' empty p shells aren't projected on, so their neighbours' counts and shares take in part of that weight.", "The d shell of Lu is wide enough to take in part of the neighbours' states, so its weight in the filled states can be too high.", "r²SCAN puts Lu's filled 4f levels too high, so their centre is too shallow.", "These states are calculated without spin–orbit coupling, which would split Lu 4f and Ta 5d.", "The remaining notes are on the crystal's structure and ground state.", "In a wide-gap oxide of Ti, V, Nb, Ta, Mo or W, the gap in r²SCAN is typically 0 to 15% below the measured edge of absorption, by our tests.", "With spin–orbit coupling a gap in r²SCAN is usually too narrow, so it needn't be nearer the real one than the gap without."], "caution": "The crystal's structure or ground state is in some doubt; see the notes after the results.", "values": {"filled_shells": {"Lu 5d": {"electrons_per_atom": 1.0, "centre_eV": -2.76, "lower_mark_eV": -5.0, "upper_mark_eV": -0.9}, "Lu 4f": {"electrons_per_atom": 14.0, "centre_eV": -2.62, "lower_mark_eV": -2.8, "upper_mark_eV": -2.4}, "Ta 5d": {"electrons_per_atom": 2.3, "centre_eV": -3.78, "lower_mark_eV": -5.5, "upper_mark_eV": -1.5}, "O 2p": {"electrons_per_atom": 4.9, "centre_eV": -2.39, "lower_mark_eV": -5.1, "upper_mark_eV": -0.4}}, "shares_within_0.3_eV_of_the_valence_band_top_percent": {"O 2p": 96, "Ta 5d": 2, "the rest": 2}, "shares_within_0.3_eV_of_the_conduction_band_bottom_percent": {"Ta 5d": 88, "O 2p": 8, "Lu 5d": 1, "the rest": 3}, "shares_of_the_highest_filled_state_percent": {"O 2p": 96, "Ta 5d": 2, "Lu 5d": 1, "the rest": 2}, "shares_of_the_lowest_empty_state_percent": {"Ta 5d": 92, "O 2p": 5, "Lu 5d": 1, "the rest": 2}}, "structure": {"cell": {"a": 6.202, "c": 19.881}, "sites": [["Lu", "2a", 0, 0, 0], ["Ta", "2c", "1/3", "2/3", 0], ["Ta", "12l", 0.0268, 0.333, 0.1556], ["O", "4g", 0, 0, 0.1314], ["O", "4h", "1/3", "2/3", 0.1654], ["O", "6k", 0.0457, 0.2909, 0.25], ["O", "12l", 0.0963, 0.3742, 0.0554], ["O", "12l", 0.4206, 0.0869, 0.6531]], "relaxed_in": "r²SCAN", "starting_structure": "a calculated one from the Materials Project"}, "ground_state": {"method": "r²SCAN", "program": "our DFT code", "energy_above_hull_meV_per_atom": 5, "magnetic_order": "none"}, "notes_on_the_results": {"notes": ["The remaining notes are on the crystal's structure and ground state.", "The ground state's band edges weren't searched for again with spin–orbit coupling, so its gap with that may be too wide."]}, "run_times": {"this_property": ["Our DFT code, r²SCAN single point with density of states (54 atoms, 75 k-points, 363-point k-mesh for the density of states): 2.7 min on 16 vCPUs (AMD EPYC)."]}}